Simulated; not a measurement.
{"title": "The residual resistivity of NiAl (CsCl type) with P on sites of Al, 11.8 for each 100 of all its sites, which is 24% of its Al sites", "composition, at.%": {"Ni": 50.0, "Al": 38.2, "P": 11.8}, "the perfect crystal": "NiAl (CsCl type), Pm-3m (221)", "series": ["The residual resistivity of NiAl (CsCl type) with P on sites of Al", "The residual resistivity of NiAl (CsCl type) with defects, about 12 for each 100 of all the crystal's sites", "The residual resistivity of aluminides with P on sites of Al, about 12 for each 100 of all the crystal's sites"], "method": "The Kubo–Greenwood formula, summed by our own script on the levels and velocities of plane-wave PAW DFT in VASP 6.6.1, in r²SCAN, PBEsol and LDA, all on structures that PBEsol relaxed at 400 eV on 2×2×2 k-points. Each method has one self-consistent run on each cell, on 8 other inequivalent k-points, at 400 eV, with a Gaussian smearing of 0.1 eV and the PBE PAW datasets Al, P and Ni. These cells have no spin, since PBEsol, begun with parallel moments, had kept none over 0.15 μB by the end of its relaxation, though its iterations can lose weak ones. A periodic cell conducts perfectly by itself, so each one's conductivity, as a mean over directions, was summed with an added scattering rate η of 0.1 to 0.5 eV (a Lorentzian's half width), and fitted to 1/(ρ + aη) + cη. The result is the cells' mean ρ, and the extrapolation is our own. The atoms are at rest, so it leaves out phonons, as well as grain boundaries, surfaces, spin–orbit coupling and localisation beyond the cell.", "structures found by": "Three supercells of different shapes each had 106 Ni and 106 Al sites. In each, 25 random Al atoms were replaced by P. Each cell was shaken and relaxed on the learned potential PET-MAD, and PBEsol then relaxed its atoms and its cell. The disorder is frozen in, and wasn't annealed. We didn't calculate whether the crystal would hold so much, or would hold it in this form, so a real film may instead have other defects, clusters or a second phase.", "our tests": "We compared about 680 of our results with about 3 defects for each 100 sites, in PBEsol, with the dilute limit by another method and program, which they needn't match exactly. In hosts with ample carriers, about 530 defects with no spin gave a median of 0.99 times that limit, with four fifths between 0.78 and 1.22 times, and all between 0.3 and 2.5. Another 70 weak scatterers, whose limit is under 5 µΩ·cm, gave 0.8 to 2.3 times, and 34 that were run with spin 0.2 to 1.9. In semimetals and other hosts with few carriers, 46 gave 0.1 to 3.3 times. That leaves out the cases that we call unresolved and ten whose guests lay in another place, and no larger amount was compared. The functionals share these errors, so their spread is no bound on them.", "lab check": "This method narrowly passed its lab check on crystals. r²SCAN (or PBEsol, for three with moments) was off by a factor of 1.32 on average, where our limit for passing is 1.35, against the measured residual resistivities of 21 crystals with 2 to 26% of vacancies or solutes. It gave 0.6 to 1.3 times the measured value, but 3.5 times for one nitride whose perfect crystal is unstable. It put in the right order all ten pairs that differ only in amount, and whose measured values differ by over 20%. None had interstitials or exchanged atoms, and none was of NiAl, TiN, Ru, Mo, Rh or Ir.", "doubts": ["Some of these results are doubtful; see the notes after them."], "results": {"r²SCAN": {"the residual resistivity, in µΩ·cm": 68.3, "the same from each cell alone, µΩ·cm": [66.5, 76.1, 62.4], "the same from η of 0.2 to 0.6 eV, µΩ·cm": 71.3, "the same for the perfect crystal, which should give zero, µΩ·cm": 0.3, "states at the Fermi level, per eV and atom": 0.31, "the perfect crystal's states there": 0.38}, "PBEsol": {"the residual resistivity, in µΩ·cm": 67.7, "the same from each cell alone, µΩ·cm": [66.3, 75.2, 61.6], "the same from η of 0.2 to 0.6 eV, µΩ·cm": 70.6, "the same for the perfect crystal, which should give zero, µΩ·cm": 0.3, "states at the Fermi level, per eV and atom": 0.33, "the perfect crystal's states there": 0.39}, "LDA": {"the residual resistivity, in µΩ·cm": 67.2, "the same from each cell alone, µΩ·cm": [66.0, 74.5, 61.0], "the same from η of 0.2 to 0.6 eV, µΩ·cm": 70.0, "the same for the perfect crystal, which should give zero, µΩ·cm": 0.3, "states at the Fermi level, per eV and atom": 0.33, "the perfect crystal's states there": 0.39}}, "the methods' range, as % of their mean": 2, "the resistivity over the number of defects for each 100 of all the sites, µΩ·cm": {"r²SCAN": 5.8, "PBEsol": 5.7, "LDA": 5.7}, "each element's rough share of the states at the Fermi level within the atoms' spheres, in r²SCAN, %": {"Ni": 86, "Al": 7, "P": 6}, "the relaxed cells, in PBEsol": {"density, g/cm³": 6.18, "the perfect crystal's density, g/cm³": 6.1, "swelling over the perfect crystal with as many sites, % by volume (unsure by 0.5 points or more)": -0.3, "the largest principal strain of any cell against the perfect crystal, at equal volumes, % (unsure by up to 2 points)": 1.6, "rms move of the atoms from their sites, Å": 0.27, "shortest and typical distance from an atom of the first element to the nearest of the second, Å": {"P–P": [2.88, 3.34], "P–Al": [2.43, 2.67], "P–Ni": [2.14, 2.23], "Al–Al": [2.65, 2.75], "Al–Ni": [2.35, 2.42], "Ni–Ni": [2.47, 2.63]}}, "the first cell": {"vectors, Å": [[0.036, -11.355, 5.587], [2.933, -5.853, -11.507], [14.231, 2.81, 2.826]], "atoms, Å": [["Al", 4.34, -10.27, -7.33], ["Al", 4.27, -15.77, -4.5], ["Al", 4.18, -12.99, -4.46], ["Al", 4.4, -9.9, -1.55], ["Al", 4.32, -9.97, 1.34], ["Al", 4.22, -9.81, 4.32], ["Al", 4.15, -7.05, -4.45], ["Al", 4.31, -7.17, -1.61], ["Al", 4.35, -7.11, 1.35], ["Al", 4.27, -7.07, 4.28], ["Al", 4.28, -4.68, -7.11], ["Al", 4.3, -4.25, 1.48], ["Al", 7.13, -10.14, -7.24], ["Al", 4.29, -12.8, 1.36], ["Al", 4.21, -1.41, 1.52], ["Al", 7.18, -15.77, -4.4], ["Al", 7.12, -12.96, -4.39], ["Al", 7.25, -12.98, -1.61], ["Al", 7.23, -10.2, -4.41], ["Al", 7.15, -10.11, -1.55], ["Al", 7.11, -9.96, 1.25], ["Al", 7.26, -7.33, -7.27], ["Al", 7.11, -7.16, -1.5], ["Al", 7.16, -7.14, 1.35], ["Al", 7.18, -7.09, 4.18], ["Al", 7.15, -4.45, -7.22], ["Al", 7.25, -4.31, -1.61], ["Al", 7.12, -4.38, 1.32], ["Al", 7.03, -1.64, -1.55], ["Al", 10.11, -7.26, -7.2], ["Al", 10.02, -4.46, -10.03], ["Al", 10.11, -12.94, -1.61], ["Al", 10.07, -10.07, -4.36], ["Al", 9.83, -9.96, 1.34], ["Al", 10.07, -10.1, 4.2], ["Al", 10.13, -7.31, -4.4], ["Al", 9.97, -7.07, -1.58], ["Al", 9.97, -7.17, 1.32], ["Al", 10.02, -7.18, 4.16], ["Al", 13.05, -13.0, -4.55], ["Al", 10.1, -4.46, -7.29], ["Al", 10.06, -4.48, -4.35], ["Al", 9.96, -4.29, -1.57], ["Al", 10.01, -4.29, 1.32], ["Al", 10.13, -4.26, 4.08], ["Al", 9.89, -1.46, -1.48], ["Al", 9.94, -1.43, 1.33], ["Al", 12.94, -7.39, -7.26], ["Al", 9.91, 1.32, 1.38], ["Al", 12.96, -12.92, -1.7], ["Al", 12.86, -10.19, -1.52], ["Al", 12.86, -10.11, 1.28], ["Al", 12.87, -10.12, 4.0], ["Al", 12.86, -7.24, -4.37], ["Al", 12.84, -7.2, -1.49], ["Al", 12.86, -7.2, 1.23], ["Al", 12.86, -7.2, 4.07], ["Al", 12.82, -7.14, 6.95], ["Al", 12.91, -4.48, -7.24], ["Al", 12.94, -4.43, -4.45], ["Al", 12.83, -4.25, -1.56], ["Al", 12.9, -4.39, 1.23], ["Al", 12.85, -4.29, 4.06], ["Al", 12.85, -1.47, -4.44], ["Al", 12.76, -1.48, -1.68], ["Al", 15.7, -4.53, -7.18], ["Al", 15.71, -12.93, -1.8], ["Al", 15.69, -9.97, 1.29], ["Al", 1.5, -12.69, 1.29], ["Al", 15.68, -7.32, -1.51], ["Al", 1.49, -9.96, -1.56], ["Al", 1.53, -9.99, 1.27], ["Al", 1.41, -9.95, 4.17], ["Al", 15.72, -4.4, -4.36], ["Al", 1.58, -7.02, -1.59], ["Al", 1.48, -7.06, 1.27], ["Al", 4.39, -12.95, -7.38], ["Al", 1.52, -4.2, -1.39], ["Al", 1.41, -4.25, 1.39], ["Al", 1.39, -1.48, -1.44], ["Al", 4.24, -7.36, -10.17], ["P", 4.21, -12.91, -1.66], ["P", 4.48, -10.02, -4.27], ["P", 4.4, -7.31, -7.24], ["P", 4.63, -4.64, -4.7], ["P", 4.59, -4.22, -1.4], ["P", 4.21, -1.12, -1.17], ["P", 7.11, -9.86, 4.31], ["P", 7.56, -7.72, -4.68], ["P", 10.1, -12.92, -4.45], ["P", 7.47, -4.35, -4.42], ["P", 7.23, -4.36, 4.16], ["P", 6.75, -12.54, 1.54], ["P", 7.15, -1.48, 1.45], ["P", 9.9, -9.98, -1.48], ["P", 10.2, -1.72, -4.58], ["P", 12.65, -9.97, -4.22], ["P", 15.99, -10.29, -4.9], ["P", 13.21, -1.9, 0.83], ["P", 12.77, -1.42, 3.93], ["P", 12.77, 1.5, 1.41], ["P", 15.71, -10.07, -1.56], ["P", 15.67, -7.17, -4.08], ["P", 15.77, -4.49, -1.69], ["P", 15.75, -1.67, -4.41], ["P", 1.92, -3.7, -3.92], ["Ni", 16.62, -8.28, -5.85], ["Ni", 14.13, 2.71, 2.77], ["Ni", 2.81, -14.26, -6.01], ["Ni", 2.88, -14.48, -2.87], ["Ni", 2.62, -11.71, -6.13], ["Ni", 3.03, -11.37, -2.92], ["Ni", 3.03, -11.46, -0.22], ["Ni", 2.98, -11.41, 2.86], ["Ni", 2.99, -8.57, -8.39], ["Ni", 3.06, -8.9, -5.76], ["Ni", 2.94, -8.69, -3.16], ["Ni", 2.94, -8.53, -0.13], ["Ni", 2.86, -8.49, 2.74], ["Ni", 2.84, -5.87, -8.69], ["Ni", 2.49, -5.34, -5.3], ["Ni", 3.18, -5.25, -2.82], ["Ni", 3.01, -5.58, -0.14], ["Ni", 2.93, -5.72, 2.75], ["Ni", 2.85, -2.87, -5.88], ["Ni", 3.32, -2.69, -2.45], ["Ni", 3.01, -2.8, 0.0], ["Ni", 2.72, 0.01, 0.06], ["Ni", 5.7, -14.34, -5.83], ["Ni", 5.58, -14.37, -2.88], ["Ni", 5.6, -11.47, -5.68], ["Ni", 5.6, -11.6, -2.97], ["Ni", 5.73, -11.59, -0.29], ["Ni", 5.75, -11.17, 3.05], ["Ni", 5.62, -8.64, -8.61], ["Ni", 5.62, -8.64, -5.8], ["Ni", 5.85, -8.41, -3.25], ["Ni", 5.74, -8.56, -0.08], ["Ni", 5.75, -8.58, 2.85], ["Ni", 5.81, -8.39, 5.72], ["Ni", 5.63, -5.91, -8.64], ["Ni", 6.24, -6.1, -5.35], ["Ni", 5.69, -5.66, -2.9], ["Ni", 5.7, -5.69, -0.16], ["Ni", 5.75, -5.65, 2.9], ["Ni", 5.42, -2.84, -5.89], ["Ni", 5.85, -3.18, -3.37], ["Ni", 5.74, -2.81, 0.1], ["Ni", 5.84, -2.85, 2.83], ["Ni", 5.79, -0.14, 0.03], ["Ni", 8.74, -14.27, -3.08], ["Ni", 8.78, -11.56, -5.8], ["Ni", 8.75, -11.48, -2.99], ["Ni", 8.46, -11.91, 0.3], ["Ni", 8.36, -11.29, 2.9], ["Ni", 8.87, -8.94, -6.05], ["Ni", 8.58, -8.67, -2.87], ["Ni", 8.57, -8.56, -0.21], ["Ni", 8.49, -8.66, 2.9], ["Ni", 8.49, -8.56, 5.62], ["Ni", 8.7, -5.95, -8.7], ["Ni", 8.65, -5.82, -5.81], ["Ni", 8.32, -6.06, -3.26], ["Ni", 8.57, -5.7, -0.12], ["Ni", 8.56, -5.64, 2.81], ["Ni", 8.71, -3.1, -5.87], ["Ni", 8.46, -2.54, -3.37], ["Ni", 8.46, -2.86, 0.0], ["Ni", 8.46, -2.9, 2.78], ["Ni", 8.32, -0.1, -0.06], ["Ni", 11.49, -14.26, -3.18], ["Ni", 11.52, -11.49, -5.86], ["Ni", 11.55, -11.62, -3.17], ["Ni", 11.16, -11.36, -0.15], ["Ni", 11.2, -11.55, 2.44], ["Ni", 11.54, -8.85, -5.93], ["Ni", 11.36, -8.72, -2.8], ["Ni", 11.34, -8.69, -0.16], ["Ni", 11.42, -8.67, 2.7], ["Ni", 11.51, -8.71, 5.57], ["Ni", 11.45, -5.98, -8.72], ["Ni", 11.48, -5.85, -5.8], ["Ni", 11.52, -5.76, -2.96], ["Ni", 11.41, -5.7, -0.14], ["Ni", 11.44, -5.77, 2.69], ["Ni", 11.5, -5.72, 5.5], ["Ni", 11.5, -3.06, -5.82], ["Ni", 11.31, -2.87, -3.01], ["Ni", 11.36, -2.83, -0.1], ["Ni", 11.63, -2.7, 2.49], ["Ni", 11.8, -0.17, 0.29], ["Ni", 11.34, -0.04, 2.87], ["Ni", 14.39, -14.56, -3.14], ["Ni", 14.43, -11.14, -3.4], ["Ni", 14.52, -11.51, -0.15], ["Ni", 14.57, -0.38, -2.88], ["Ni", 14.18, -9.03, -5.48], ["Ni", 14.24, -8.65, -2.9], ["Ni", 14.28, -8.76, -0.19], ["Ni", 14.26, -8.56, 2.65], ["Ni", 14.21, -8.64, 5.56], ["Ni", 14.68, -6.34, -5.85], ["Ni", 14.29, -5.74, -2.9], ["Ni", 14.42, -5.59, -0.22], ["Ni", 14.34, -5.69, 2.65], ["Ni", 14.31, -5.83, 5.46], ["Ni", 14.34, -2.83, -5.78], ["Ni", 14.27, -2.96, -3.1], ["Ni", 14.82, -2.74, -0.6], ["Ni", 14.19, -2.76, 2.77], ["Ni", 14.27, -0.15, -0.19], ["Ni", 13.85, -0.18, 2.38]]}, "notes_on_the_results": {"doubts": ["In the relaxation up to 14 of a cell's atoms on sites moved by over 0.6 Å, so many of its defects may have changed their form, and the name says only how they began.", "A relaxation stopped early, with forces of up to 0.11 eV/Å and pressures of up to 0.4 GPa."]}, "run_times": ["relaxations with the learned potential PET-MAD, and not DFT, 4 runs (212 atoms): 32 to 133 s each on 4 vCPUs (AMD EPYC, Intel Xeon).", "PBEsol test for moments, in VASP, 4 runs (212 atoms): 1,340 to 1,835 s each on 32 vCPUs (AMD EPYC, Intel Xeon).", "PBEsol relaxation, in VASP, 10 runs (212 atoms): 535 to 8,841 s each on 32 vCPUs (AMD EPYC, Intel Xeon).", "r²SCAN single point with optical matrix elements, in VASP, 6 runs (212 atoms): 2,941 to 5,635 s each on 32 vCPUs (AMD EPYC, Intel Xeon).", "PBEsol single point with optical matrix elements, in VASP, 6 runs (212 atoms): 1,368 to 3,497 s each on 32 vCPUs (AMD EPYC).", "LDA single point with optical matrix elements, in VASP, 6 runs (212 atoms): 1,559 to 3,003 s each on 32 vCPUs (AMD EPYC, Intel Xeon)."]}